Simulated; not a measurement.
{"material": "amorphous SiO₂/largely crystalline HfO₂ with an oxide layer of 50% Dy and 50% La, at 3.6×10¹⁴ cations/cm²", "family": "thinner and thicker dipole layers between amorphous silica and largely crystalline hafnia", "design": {"dopant": "La", "codopant": "Dy", "share": 50, "cations": 4}, "added_cations_1e14_per_cm2": {"Dy": 1.81, "La": 1.81}, "method": "Learned potentials made this structure. NEP89 quenched the two films, and PET-MAD relaxed them, and then, with every mass set to 25 u, melted the middle of the stack at 5000 K, held it at 3200 K for 4.5 ps, cooled it to 1400 K in 9 ps and then to 100 K, and relaxed it. r²SCAN in our DFT code at 500 eV (PAW, Γ point, dipole correction) then relaxed it for up to 12 steps, towards 0.12 eV/Å. Atoms tagged 0 stayed where the potentials put them, and those tagged 2 moved as one body. The undoped stacks' and crystalline oxides' values were calculated beforehand in our DFT code, with the same PAW files. A threshold shift is the vacuum step of a blank, which is the same stack with a layer of HfO₂, less this stack's. The learned potential is poor for open 4f shells, so it melted Y in place of Dy, and only the DFT relaxation tells the two apart. There Dy is trivalent, with its 4f electrons held in the core, so their levels are left out of the gap. The blank's layer has as many cations as this one. What HSE06 adds to the blank is taken from a blank with eight. No cell was tested for whether bonds still join the silica to the hafnia.", "check_against_measurements": "At this dose the method failed its check. With La, Al and Y, mean shifts from the blank were 0.165 V off, where predicting no shift gives 0.166, though the three came out in the measured order. From the stack with no layer, which wasn't the check's zero, they were 0.05 V off. The measured values were interpolated or scaled from other doses, and the other elements and quantities are unchecked at this one. Measured with Dy alone, in other stacks: about −0.25 V from a 1 nm cap, of which an unknown share reached the interface (Van Elshocht et al., Journal of Vacuum Science and Technology B 27, 209, 2009). Measured with La alone, in other stacks: −55 mV for each 10¹⁴/cm² (Suarez-Segovia et al., IEEE Electron Device Letters), and −0.35 V from a cap of unknown dose (Sato et al., VLSI Symposium 2008).", "limits": "There is no silicon channel, gate metal or fixed charge, and the layer was put at the interface by hand. The potentials have no explicit long-range electrostatics. PET-MAD's energies favour large dipoles more than r²SCAN's do, so it probably exaggerates differences between layers. The slab's free faces can set its gap. The melt's height is fixed by an assumed volume for each oxide, which the added thickness mostly repeats.", "note": "This is one small glass. Its step scatters from glass to glass by 0.6 to 1.2 V, depending on the layer, so only the mean of many is a prediction. A state's shares are as our DFT code divides it among the atoms, and another division would give other shares.", "caution": "Some of these results are doubtful; see the notes after them.", "zero_of_the_shifts": "The blank only adds HfO₂ to HfO₂, which should shift nothing, yet its vacuum step lies 0.21 ± 0.05 V from that of the stack with no layer, for an unknown cause. So the zero of these shifts is unsure by about that much, and those from the blank were mostly more negative than the measured ones.", "threshold_shift_of_all_cells_V": {"mean": -0.312, "standard_error": 0.072, "cells": 128, "mean_from_the_stack_with_no_layer": -0.099}, "r2SCAN": {"vacuum_step_hafnia_less_silica_eV": -1.233, "slab_gap_eV": 3.995, "highest_filled_state_shares": {"O": 0.96, "Si": 0.0, "Hf": 0.04, "Dy": 0.0, "La": 0.0}, "lowest_empty_state_shares": {"O": 0.47, "Si": 0.01, "Hf": 0.38, "Dy": 0.04, "La": 0.1}, "threshold_shift_V": -0.632, "largest_force_left_eV_per_angstrom": 0.11, "dopants": {"Dy": {"effective_coordination_number": 5.41, "oxygen_bond_angstrom": 2.259, "share_of_its_oxygens_on_Si": 0.27, "share_of_its_oxygens_on_Hf": 0.82}, "La": {"effective_coordination_number": 4.26, "oxygen_bond_angstrom": 2.399, "share_of_its_oxygens_on_Si": 0.4, "share_of_its_oxygens_on_Hf": 0.6}}, "Si_O_Si_bridges": 42, "oxygens_on_one_Si": 12, "O_O_bonds": 0}, "structure_from_the_learned_potentials": {"cell_angstrom": [10.5, 10.5, 28.0], "elements": "O Si O O Si Si O O O O O Si O Si O Si O O Si O O O O Si Si O Si O Si O Si O O O Si Si O O Si O O O Si O Si O Si Si Si O O O Si Si O O O Si O O O O O O O Si O O O O O O O O O Hf Hf O O O O O O O O Hf O O O O O O O Hf O O O O O O Hf Hf O O O O Hf O Hf Hf O O O Hf Hf O O O O Hf O O O Hf O Hf O O O Hf Hf Hf O Hf O Hf O Hf Hf Hf Hf O O Hf O O O Dy Dy O La O La O", "tags": "1000001100100110001011011011110010101011100100010011000011100010000010102122111222221221122212122111122111111221111212211121222222222211112211111111111111", "positions_angstrom": [[8.979, 9.455, 9.683], [5.124, 1.172, 6.238], [5.323, 3.706, 8.576], [8.865, 1.651, 5.94], [7.66, 2.62, 6.459], [10.136, 1.412, 6.91], [10.43, 9.834, 11.954], [3.592, 0.196, 10.572], [8.237, 4.099, 6.207], [4.528, 6.225, 8.582], [10.198, 7.41, 12.75], [8.641, 9.618, 8.067], [7.549, 8.554, 5.216], [4.487, 1.356, 11.272], [0.945, 9.514, 14.161], [0.167, 6.698, 8.602], [8.772, 8.165, 7.365], [3.753, 8.69, 9.042], [2.788, 9.915, 9.406], [9.89, 0.076, 7.789], [1.982, 4.749, 15.692], [3.357, 2.506, 11.557], [0.75, 8.021, 7.805], [9.434, 6.603, 11.54], [0.782, 8.642, 12.836], [2.434, 0.303, 8.101], [6.348, 7.571, 11.286], [7.871, 7.009, 11.446], [2.449, 3.752, 11.056], [3.318, 4.537, 9.969], [5.025, 7.752, 8.626], [9.002, 6.321, 5.397], [5.754, 1.79, 10.302], [10.246, 2.674, 7.939], [8.737, 3.643, 11.779], [6.013, 2.256, 8.772], [10.429, 1.137, 10.134], [3.163, 4.462, 7.178], [10.312, 2.643, 9.592], [2.288, 4.806, 12.27], [6.08, 8.744, 12.366], [3.552, 1.296, 5.857], [1.809, 5.321, 6.876], [5.127, 0.938, 12.691], [9.44, 5.14, 6.425], [1.423, 5.681, 8.429], [2.34, 0.419, 6.491], [0.589, 3.893, 15.339], [8.935, 7.883, 5.757], [7.305, 10.165, 7.343], [1.325, 9.436, 9.924], [7.184, 3.809, 12.152], [4.047, 4.688, 8.57], [1.264, 8.144, 6.256], [5.156, 1.198, 7.875], [0.493, 4.634, 6.156], [6.207, 8.015, 9.707], [10.382, 10.06, 10.325], [8.968, 3.277, 10.197], [9.471, 5.82, 7.903], [0.996, 1.225, 6.086], [10.416, 8.448, 5.352], [9.262, 2.426, 12.746], [2.024, 6.709, 6.01], [6.22, 2.295, 5.747], [6.49, 9.203, 6.295], [7.465, 2.416, 8.063], [5.609, 8.139, 7.15], [10.25, 6.945, 10.146], [2.268, 9.375, 5.969], [1.089, 3.349, 10.289], [5.518, 10.246, 5.56], [4.323, 5.096, 22.734], [5.854, 9.825, 16.374], [6.807, 10.345, 20.967], [8.282, 3.345, 22.354], [6.493, 8.047, 17.169], [4.683, 4.144, 16.636], [6.979, 7.209, 15.181], [1.557, 3.342, 20.968], [4.325, 8.594, 22.731], [6.804, 3.346, 20.971], [9.53, 3.354, 20.766], [4.325, 1.595, 22.731], [9.542, 5.053, 11.929], [5.692, 5.096, 21.261], [4.282, 10.347, 20.774], [4.238, 6.9, 14.154], [10.225, 6.567, 16.716], [1.557, 6.842, 20.97], [1.883, 1.59, 22.781], [9.577, 1.597, 22.72], [1.28, 2.546, 14.702], [0.444, 5.092, 21.253], [0.576, 1.655, 19.136], [7.137, 8.596, 22.782], [1.882, 5.09, 22.783], [3.168, 2.268, 17.368], [2.362, 7.228, 17.889], [3.009, 10.002, 17.798], [1.376, 5.618, 17.51], [0.447, 8.591, 21.251], [4.279, 6.847, 20.776], [8.382, 2.018, 17.958], [4.904, 6.796, 16.837], [5.345, 1.698, 18.824], [3.416, 3.023, 15.428], [4.437, 1.282, 15.346], [3.418, 6.434, 12.455], [0.447, 1.591, 21.25], [7.138, 1.594, 22.781], [5.113, 6.506, 11.483], [7.721, 6.317, 17.49], [8.6, 0.357, 16.91], [4.504, 0.63, 17.337], [1.883, 8.593, 22.782], [2.24, 8.055, 12.344], [6.806, 6.845, 20.972], [1.56, 10.343, 20.965], [9.845, 3.112, 18.654], [4.612, 4.016, 14.134], [0.036, 5.111, 19.057], [9.576, 5.098, 22.727], [8.523, 5.947, 15.654], [9.577, 8.594, 22.722], [8.283, 6.843, 22.355], [4.277, 3.35, 20.776], [9.53, 6.846, 20.766], [7.135, 5.095, 22.784], [3.028, 3.341, 22.36], [8.283, 10.344, 22.352], [5.694, 1.594, 21.26], [9.533, 10.346, 20.766], [3.03, 10.341, 22.357], [0.407, 8.697, 19.136], [4.352, 3.52, 18.606], [0.034, 0.166, 16.866], [4.096, 6.711, 18.703], [3.029, 6.841, 22.36], [5.695, 8.596, 21.259], [1.202, 10.317, 18.422], [7.154, 4.537, 15.235], [5.44, 5.137, 19.15], [5.39, 5.567, 15.276], [8.217, 9.041, 17.69], [5.523, 8.246, 18.949], [2.855, 4.866, 18.713], [10.342, 0.918, 13.912], [9.318, 7.259, 18.609], [8.424, 0.834, 15.013], [4.911, 9.455, 14.028], [9.874, 4.676, 14.695], [6.739, 2.547, 13.86], [0.136, 3.608, 16.907]]}, "structure_after_r2SCAN": {"cell_angstrom": [10.5, 10.5, 28.0], "elements": "O Si O O Si Si O O O O O Si O Si O Si O O Si O O O O Si Si O Si O Si O Si O O O Si Si O O Si O O O Si O Si O Si Si Si O O O Si Si O O O Si O O O O O O O Si O O O O O O O O O Hf Hf O O O O O O O O Hf O O O O O O O Hf O O O O O O Hf Hf O O O O Hf O Hf Hf O O O Hf Hf O O O O Hf O O O Hf O Hf O O O Hf Hf Hf O Hf O Hf O Hf Hf Hf Hf O O Hf O O O Dy Dy O La O La O", "tags": "1000001100100110001011011011110010101011100100010011000011100010000010102122111222221221122212122111122111111221111212211121222222222211112211111111111111", "positions_angstrom": [[8.976, 9.451, 9.676], [5.124, 1.172, 6.238], [5.323, 3.706, 8.576], [8.865, 1.651, 5.94], [7.66, 2.62, 6.459], [10.136, 1.412, 6.91], [10.302, 9.798, 11.953], [3.576, 0.209, 10.57], [8.237, 4.099, 6.207], [4.528, 6.225, 8.582], [9.811, 7.365, 12.759], [8.641, 9.618, 8.067], [7.549, 8.554, 5.216], [4.473, 1.369, 11.261], [0.344, 9.355, 14.314], [0.167, 6.698, 8.602], [8.772, 8.165, 7.365], [3.753, 8.69, 9.042], [2.777, 9.909, 9.41], [9.89, 0.076, 7.789], [1.64, 4.865, 15.596], [3.366, 2.538, 11.565], [0.75, 8.021, 7.805], [9.318, 6.471, 11.468], [0.414, 8.579, 12.924], [2.434, 0.303, 8.101], [6.35, 7.547, 11.192], [7.729, 6.69, 11.265], [2.434, 3.769, 11.05], [3.308, 4.536, 9.958], [5.025, 7.752, 8.626], [9.002, 6.321, 5.397], [5.742, 1.785, 10.294], [10.246, 2.674, 7.939], [8.68, 3.563, 11.786], [6.013, 2.256, 8.772], [10.523, 1.093, 10.118], [3.163, 4.462, 7.178], [10.324, 2.594, 9.6], [2.234, 4.85, 12.235], [6.426, 8.757, 12.247], [3.552, 1.296, 5.857], [1.809, 5.321, 6.876], [5.148, 0.976, 12.676], [9.44, 5.14, 6.425], [1.423, 5.681, 8.429], [2.34, 0.419, 6.491], [0.244, 3.992, 15.272], [8.935, 7.883, 5.757], [7.305, 10.165, 7.343], [1.337, 9.393, 9.958], [7.12, 3.86, 12.054], [4.047, 4.688, 8.57], [1.264, 8.144, 6.256], [5.156, 1.198, 7.875], [0.493, 4.634, 6.156], [6.239, 8.045, 9.643], [10.385, 10.026, 10.341], [8.943, 3.11, 10.235], [9.471, 5.82, 7.903], [0.996, 1.225, 6.086], [10.416, 8.448, 5.352], [9.054, 2.401, 12.876], [2.024, 6.709, 6.01], [6.22, 2.295, 5.747], [6.49, 9.203, 6.295], [7.465, 2.416, 8.063], [5.609, 8.139, 7.15], [10.219, 6.916, 10.15], [2.268, 9.375, 5.969], [1.08, 3.35, 10.28], [5.518, 10.246, 5.56], [3.904, 5.316, 22.65], [5.782, 10.175, 16.644], [6.388, 10.564, 20.883], [7.863, 3.565, 22.27], [6.226, 8.232, 17.285], [4.306, 4.354, 16.6], [6.813, 7.747, 15.189], [1.138, 3.562, 20.884], [3.906, 8.814, 22.647], [6.385, 3.566, 20.887], [9.111, 3.573, 20.682], [3.906, 1.815, 22.647], [9.569, 4.936, 11.859], [5.273, 5.316, 21.177], [3.864, 10.567, 20.69], [4.149, 7.098, 14.086], [9.939, 6.769, 16.593], [1.138, 7.062, 20.886], [1.464, 1.81, 22.697], [9.158, 1.817, 22.636], [0.938, 2.611, 14.716], [0.025, 5.312, 21.169], [0.086, 1.847, 19.017], [6.718, 8.816, 22.698], [1.463, 5.309, 22.699], [2.798, 2.48, 17.322], [2.001, 7.381, 17.716], [2.496, 10.267, 17.63], [1.039, 5.742, 17.397], [0.028, 8.811, 21.167], [3.86, 7.067, 20.692], [7.895, 2.266, 17.796], [4.633, 7.04, 16.814], [4.938, 1.904, 18.815], [3.103, 3.173, 15.374], [4.227, 1.509, 15.395], [3.249, 6.556, 12.447], [0.028, 1.811, 21.166], [6.719, 1.814, 22.697], [4.933, 6.746, 11.449], [7.439, 6.52, 17.358], [7.876, 0.506, 16.886], [4.098, 0.826, 17.333], [1.464, 8.813, 22.698], [1.871, 7.982, 12.479], [6.387, 7.064, 20.888], [1.141, 10.562, 20.881], [9.372, 3.32, 18.55], [4.325, 4.212, 14.116], [-0.346, 5.304, 18.952], [9.157, 5.317, 22.643], [8.284, 6.302, 15.493], [9.158, 8.813, 22.638], [7.864, 7.063, 22.271], [3.858, 3.57, 20.692], [9.111, 7.066, 20.682], [6.716, 5.314, 22.7], [2.609, 3.561, 22.276], [7.865, 10.563, 22.268], [5.276, 1.814, 21.176], [9.114, 10.565, 20.682], [2.611, 10.561, 22.274], [0.05, 8.941, 19.024], [3.963, 3.726, 18.566], [-0.59, 0.414, 16.625], [3.695, 6.922, 18.625], [2.61, 7.061, 22.276], [5.276, 8.815, 21.175], [0.655, 10.56, 18.166], [6.865, 4.928, 15.086], [5.055, 5.355, 19.067], [5.065, 5.736, 15.292], [7.934, 9.213, 17.829], [5.096, 8.486, 18.934], [2.472, 5.074, 18.668], [9.947, 0.841, 14.217], [9.075, 7.407, 18.523], [7.763, 0.774, 14.92], [5.518, 9.52, 14.027], [9.538, 4.821, 14.653], [6.501, 2.791, 13.817], [-0.211, 3.761, 16.85]]}, "notes_on_the_results": {"known_limit": "Where our DFT code holds a lanthanide's 4f shell in the core, it uses pslibrary's PAW files with an added f projector. That projector was set by agreement with VASP, so a repeat in VASP isn't wholly independent. "}, "run_times": ["melt and quench of 2 cells with the learned potential PET-MAD, 64 runs (154 atoms): 1,974 to 5,751 s each on 4 vCPUs (AMD EPYC, Intel Xeon).", "r²SCAN relaxation in our DFT code, 128 runs (154 atoms): 101 to 719 s each on 16 vCPUs (AMD EPYC, Intel Xeon).", "HSE06 single point in our DFT code, 4 runs (154 atoms): 476 to 935 s each on 16 vCPUs (AMD EPYC, Intel Xeon)."]}